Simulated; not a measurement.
{"formula": "TiNbMnRu", "space_group": "P4mm", "property": "relaxed structure and formation energy", "method": {"name": "r²SCAN", "program": "dft", "known_error": "On alloys and other crystals with few anions or none in our tests, it missed measured formation enthalpies by 0.05 eV per atom and volumes by 1.5% on average. Its competing phases and elements may have used any of our builds. Put on one zero, their energies agreed within 0.13 meV per atom in nine of ten, but about one magnetic run in fifty ended in another state."}, "notes": ["A learned potential took the relaxation's first steps, and DFT finished it. No distortion of lower symmetry was looked for, except any that an order of spins or orbitals brings, so the crystal may be unstable against one.", "The hull is built from a list of measured and predicted phases of these elements, in the same method. Most of those were relaxed by a learned potential and then loosely by DFT, which in a few left the potential's cell as it was.", "In our tests the cohesive energies of 22 transition metals missed by 0.4 eV per atom on average, and a compound carries its elements' errors in proportion.", "The states at the Fermi level are averaged over about 0.1 eV.", "Our list of phases has no other structure of this formula, so none was compared."], "structure": {"cell": {"a": 3.062, "c": 6.126}, "sites": [["Ti", "1a", 0, 0, 0], ["Nb", "1a", 0, 0, 0.4813], ["Mn", "1b", 0.5, 0.5, 0.241], ["Ru", "1b", 0.5, 0.5, 0.7477]], "relaxed_in": "r²SCAN", "before_relaxation": {"source": "a calculated one from the Alexandria database", "space_group": "P4mm", "cell": {"a": 3.077, "c": 6.169}, "sites": [["Ti", "1a", 0, 0, 0], ["Nb", "1a", 0, 0, 0.4803], ["Mn", "1b", 0.5, 0.5, 0.2387], ["Ru", "1b", 0.5, 0.5, 0.7495]]}}, "values": {"formation_energy_eV_per_atom": -0.363, "energy_above_hull_meV_per_atom": 70, "cohesive_energy_eV_per_atom": 5.52, "band_gap_eV": 0.0, "states_at_fermi_level_per_eV_per_atom": 0.25, "unenhanced_sommerfeld_coefficient_mJ_per_K2_per_mol_of_atoms": 0.59, "density_g_per_cm3": 8.58, "volume_Å3_per_atom": 14.36, "magnetic_order": "none", "dimensions_of_bonding": 3, "is_polar": true, "nearest_neighbours_Å": {"Nb–Mn": 2.62, "Ti–Mn": 2.62, "Ti–Ru": 2.66}, "neighbours": {"Ti": "4 Mn at 2.62 Å, 4 Ru at 2.66 Å, 2 Nb at 2.95 and 3.18 Å and 4 Ti at 3.06 Å", "Nb": "4 Mn at 2.62 Å, 4 Ru at 2.71 Å, 2 Ti at 2.95 and 3.18 Å and 4 Nb at 3.06 Å", "Mn": "4 Nb at 2.62 Å, 4 Ti at 2.62 Å, 2 Ru at 3.02 and 3.10 Å and 4 Mn at 3.06 Å", "Ru": "4 Ti at 2.66 Å, 4 Nb at 2.71 Å, 2 Mn at 3.02 and 3.10 Å and 4 Ru at 3.06 Å"}, "lowest_mixture_of_other_formulas": [{"formula": "TiRu", "space_group": "Pm-3m", "share_of_atoms": 0.5, "formation_energy_eV_per_atom": -0.839, "structure_is_from": "the Materials Project"}, {"formula": "NbMn2", "space_group": "Ama2", "share_of_atoms": 0.375, "formation_energy_eV_per_atom": -0.037}, {"formula": "Nb", "share_of_atoms": 0.125}], "energy_above_that_mixture_meV_per_atom": 70}, "notes_on_the_results": {"notes": ["The formation energy is relative to ω-Ti (lower in r²SCAN than its usual form), bcc Nb, antiferromagnetic δ-Mn (lower in r²SCAN than its usual form) and hcp Ru.", "No lower state came from starting with parallel or opposed spins.", "Its electrons could fill whole bands, but these overlap the next by at least 1.50 eV."]}, "run_times": {"relaxation_and_ground_state": ["The learned potential PET-OMat, first guess at the structure, which DFT may not use (4 atoms): 7 s on 4 vCPUs (Intel Xeon).", "r²SCAN single point, 14 runs: from 6 s (4 atoms, 512 k-points, light settings) to 61 s (16 atoms, 128 k-points, spin-polarised, light settings) on 4 vCPUs (AMD EPYC), summing to 5.3 min.", "r²SCAN relaxation, 3 runs (4 atoms): from 18 s (648 k-points, 5 steps) to 38 s (512 k-points, spin-polarised, 10 steps) on 4 vCPUs (AMD EPYC), summing to 86 s.", "r²SCAN relaxation (4 atoms, 3,584 k-points, 5 steps): 14 s on 16 vCPUs (AMD EPYC).", "r²SCAN single point, 2 runs (4 atoms, spin-polarised, light settings): 17 s (486 k-points) and 25 s (512 k-points) on 4 vCPUs (AMD EPYC).", "r²SCAN single point with band energies (4 atoms, 810 k-points, bands at 325 k-points): 17 s on 4 vCPUs (AMD EPYC).", "Together these used 35 vCPU-minutes."]}}